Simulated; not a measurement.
{"subject": "Diffusion of one Mo adatom on Cu(111) under 3% of biaxial tension", "series": ["Adatoms on Cu(111) under 3% of biaxial tension, in which the adatom changes", "Mo adatoms on Cu(111), under strain, in which the biaxial strain changes"], "substrate": "The cell has Cu₆₄ and one adatom, in 10.37 × 10.37 Å at 60°, and is 21.7 Å high. It was cut from the fcc crystal (a = 3.561 Å in r²SCAN+rVV10), with close-packed rows along x, and its lowest 32 atoms are held. The clean slab was relaxed in each semilocal method, also from one random shake, which found nothing lower by over 0.02 eV. No other reconstruction was tried, whatever the real face does.", "method": {"r²SCAN+rVV10": "Plane-wave PAW in the DFT code, with a cutoff of 450 eV (the middle of a smooth one), 3 × 3 k-points centred on Γ, Gaussian smearing of 0.15 eV extrapolated to zero, and a dipole correction. Spin is collinear, with a free moment. Each site and saddle is converged to 0.03 eV/Å on DFT's own forces, and each saddle's DFT curvature along its path is negative or nearly zero, unless a doubt says otherwise. Forces had an SCF tolerance of 1e-6 eV an atom, which is looser than the default. Each energy had the default, and the program's search for lower electronic states.", "PBEsol": "Converged in the same way at its own lattice constant (+0.1%), with a cutoff of 420 eV. Its points began at r²SCAN+rVV10's, and it had no search of its own for other sites or paths.", "RPBE": "Converged in the same way at its own lattice constant (+3.2%), with a cutoff of 420 eV. Its points began at r²SCAN+rVV10's, and it had no search of its own for other sites or paths.", "search": "The learned potential PET-MAD-S v1.6.0 and then PET-OMat-S v1.0.0, corrected to this case's 19 r²SCAN+rVV10 points, proposed the structures. From 6 unlike places it found 2 sites and traced 1 path between sites, and 5 exchanges with one surface atom, of which DFT followed the lowest if it came within about 0.6 eV of the hops. Every energy here is DFT's, but which sites a saddle joins, and the stability of each point in other directions, rest on that corrected potential. An exchange that DFT didn't follow can still end far below the adatom's lowest site.", "left_out": "The energies have no zero-point or thermal part, and no spin–orbit coupling. The cell is neutral, and the surface has no defects but those named."}, "known_errors": ["No measurement on a strained, capped, alloyed or partly covered metal was compared. Against 87 measured barriers on flat faces, mostly of metals, r²SCAN+rVV10's median error is 26% (0.08 eV), more often too high than too low, which misses our mark of 20%. Between cases that share an adatom or a substrate and differ by over 0.1 eV, it has the right order in 169 of 186 pairs, with a mean error of 47% of the mean difference. The measurements have errors too, and those of different laboratories sometimes differ severalfold. On the 67 that all three have, the median errors are 25% in r²SCAN+rVV10, 26% in PBEsol and 19% in RPBE.", "Against 26 measured adsorption energies of metal atoms, nearly all on metals, r²SCAN+rVV10's median error is 26% (0.53 eV; always guessing the measured median gives 15%), and it binds too strongly in 21. That misses our mark of 10%.", "A harder search from other starts, begun on another potential, was made for 24 random cases of this sort. It changed none of 31 barriers by over 0.03 eV, and 2 more had a value in only one of the searches. Rearranged structures are only met by chance, and it met one over 0.1 eV below the usual search's lowest in 1 of those cases. In one its lowest site was 1.6 eV (20%) higher.", "In 15 random cases on flat metals, two more layers with a finer k-mesh and more vacuum changed barriers by a mean of 0.01 eV (2% of their mean size) and at most 0.03 eV, and adsorption energies by a mean of 0.04 eV (1% or less of their mean size) and at most 0.14 eV. In 1 case the larger cell gave no barrier. In one more the two cells' lowest sites were unlike structures, 2.8 eV apart.", "In 11 random cases on flat metals, a wider cell changed barriers by a mean of 0.01 eV (3% of their mean size) and at most 0.07 eV, and adsorption energies by a mean of 0.04 eV (1% of their mean size) and at most 0.11 eV. In one more the two cells' lowest sites were unlike structures, 1.1 eV apart."], "meanings": "An adsorption energy is from the clean slab and the free atom, and is negative where the atom binds. A barrier for hopping is the highest saddle on the lowest route that was found from the adatom's lowest site to a copy of it, less that site's energy. A structure counts as rearranged, and not as a site, if an atom of the slab has left its place, or if the adatom lies over 2 Å below where it would touch the slab from above (by covalent radii).", "energies_eV": {"barrier for hopping, in the easiest direction": {"r²SCAN+rVV10": 0.025, "PBEsol": 0.018, "RPBE": 0.018}, "adsorption energy": {"r²SCAN+rVV10": -2.488, "PBEsol": -2.845, "RPBE": -1.961}}, "agreement_between_methods": ["The barrier for hopping spans 0.007 eV among these 3 methods, or 34% of their mean size.", "The adsorption energy spans 0.884 eV among these 3 methods, or 36% of their mean size.", "They agree on the sign of each energy that more than one of them gives."], "rates_per_second": {"about": "At 25, 100, 250 and 400 °C, for crossing one copy of that saddle from the site that its barrier counts from, by transition-state theory with no tunnelling or recrossing. Every method takes r²SCAN+rVV10's prefactors, which treat the adatom alone, on a held slab, as a quantum harmonic oscillator. The prefactors haven't been checked against measurements, and an error of 0.1 eV in a barrier changes a rate 49-fold at 25 °C and 5.6-fold at 400 °C.", "hopping, in the easiest direction": {"prefactor": "1.3e12, 1.3e12, 1.3e12, 1.3e12 (from vibrations of 1.7, 1.8 and 4.0 THz at the site, and 2.3 and 4.0 THz across the saddle)", "note": "The barrier is under 3 kT from 25 °C in r²SCAN+rVV10, PBEsol and RPBE. The motion is then no longer by separate hops, and the rate is only a scale.", "r²SCAN+rVV10": "4.9e11, 5.9e11, 7.4e11, 8.4e11", "PBEsol": "6.4e11, 7.4e11, 8.6e11, 9.4e11", "RPBE": "6.4e11, 7.4e11, 8.6e11, 9.4e11", "fastest_over_slowest": "1.3, 1.2, 1.2, 1.1"}}, "routes_in_r²SCAN+rVV10": {"barrier for hopping, in the easiest direction": "Routes of this height span the whole plane. On the corrected potential one of them has 2 moves, of 1.5 and 1.5 Å, and advances by (1.3, 2.2) Å."}, "sites_and_saddles_in_r²SCAN+rVV10": {"lowest site": {"place": "an fcc hollow (above no atom of the second layer)", "nearest_neighbours_A": "1 Cu at 2.57, 1 Cu at 2.58, 1 Cu at 2.59", "height_over_the_clean_slab's_outermost_atom_A": 2.05, "most_displaced_atom_of_the_slab": "Cu, by 0.06 Å", "adatom's_Bader_charge_e": 0.38, "adatom's_Hirshfeld_moment_muB": 4.27, "cell's_moment_muB": 5.03, "change_in_the_work_function_eV": -0.68, "atoms_around_the_adatom_A": "Mo 0.00 0.00 0.00; Cu 1.33 -0.75 -2.07; Cu -1.35 -0.74 -2.07; Cu -0.01 1.57 -2.06; Cu -0.01 -2.94 -2.01; Cu 2.56 1.51 -2.01; Cu -2.59 1.51 -2.01"}, "saddle of the hop": {"energy_over_the_lowest_site_eV": 0.025, "place": "a bridge", "nearest_neighbours_A": "2 Cu at 2.53, 1 Cu at 2.86, 1 Cu at 3.02", "height_over_the_clean_slab's_outermost_atom_A": 2.04, "most_displaced_atom_of_the_slab": "Cu, by 0.12 Å", "adatom's_Bader_charge_e": 0.38, "adatom's_Hirshfeld_moment_muB": 4.27, "cell's_moment_muB": 5.05, "change_in_the_work_function_eV": -0.67, "adatom's_rough_share_of_the_motion_along_the_path": 0.97, "atoms_around_the_adatom_A": "Mo 0.00 0.00 0.00; Cu -0.81 1.14 -2.10; Cu 0.59 -1.28 -2.10; Cu 1.79 1.03 -1.98; Cu -1.99 -1.15 -1.97; Cu 0.54 3.31 -2.02; Cu 3.14 -1.19 -2.02; Cu -3.35 1.06 -2.02; Cu -0.76 -3.44 -2.02; Cu 0.54 0.30 -4.04"}, "other site 1": {"energy_over_the_lowest_site_eV": 0.013, "place": "an hcp hollow (above an atom of the second layer)", "nearest_neighbours_A": "2 Cu at 2.58, 1 Cu at 2.60", "height_over_the_clean_slab's_outermost_atom_A": 2.06, "most_displaced_atom_of_the_slab": "Cu, by 0.06 Å", "adatom's_Bader_charge_e": 0.38, "adatom's_Hirshfeld_moment_muB": 4.28, "cell's_moment_muB": 5.04, "change_in_the_work_function_eV": -0.68, "atoms_around_the_adatom_A": "Mo 0.00 0.00 0.00; Cu -1.30 0.80 -2.08; Cu 0.05 -1.53 -2.08; Cu 1.38 0.79 -2.06; Cu -2.52 -1.46 -2.02; Cu 0.05 3.00 -2.02; Cu 2.62 -1.46 -2.02; Cu 0.05 0.02 -4.05"}}, "clean_surface": {"work_function_eV": {"r²SCAN+rVV10": 4.8, "PBEsol": 4.82, "RPBE": 4.47}, "top_layer's_d_band_centre_from_the_Fermi_level_eV": {"r²SCAN+rVV10": {"Cu": -2.52}}}, "free_atom": {"moment_muB": {"r²SCAN+rVV10": 6.0, "PBEsol": 6.0, "RPBE": 6.0}}, "run_times": ["r²SCAN+rVV10 relaxation of a bulk metal in the DFT code (1 atoms): 8 s on 8 vCPUs (AMD EPYC).", "r²SCAN+rVV10 relaxation of a clean slab (64 atoms): 256 s on 16 vCPUs (AMD EPYC).", "search for sites and paths on the learned potential PET-MAD-S v1.6.0 (65 atoms): 220 s on 8 vCPUs (AMD EPYC).", "r²SCAN+rVV10 single points that steer the search in the DFT code, 6 runs (65 atoms): 132 to 216 s each on 16 vCPUs (AMD EPYC, AMD EPYC 9755, Intel Xeon, Intel Xeon 6975P-C).", "search for sites and paths on the learned potential PET-OMat-S v1.0.0, corrected to the DFT points so far, 4 runs (65 atoms): 79 to 239 s each on 8 vCPUs (AMD EPYC).", "r²SCAN+rVV10 points that settle a minimum, and its search for lower states, in the DFT code, 2 runs (65 atoms): 221 to 296 s each on 16 vCPUs (AMD EPYC, Intel Xeon).", "r²SCAN+rVV10 points that settle a saddle, and its search for lower states, in the DFT code, 2 runs (65 atoms): 591 to 754 s each on 16 vCPUs (AMD EPYC, Intel Xeon).", "r²SCAN+rVV10 single point of a clean slab, with the search for lower states, in the DFT code (64 atoms): 281 s on 16 vCPUs (AMD EPYC).", "r²SCAN+rVV10 states of a free atom in the DFT code (1 atoms): 25 s on 8 vCPUs (AMD EPYC).", "r²SCAN+rVV10 single points for the adatom's vibrations in the DFT code, 2 runs (65 atoms): 315 to 409 s each on 16 vCPUs (AMD EPYC).", "PBEsol relaxation of a bulk metal in the DFT code (1 atoms): 7 s on 8 vCPUs (AMD EPYC).", "PBEsol relaxation of a clean slab, 2 runs (64 atoms): 19 to 200 s each on 16 vCPUs (AMD EPYC).", "PBEsol single point of a clean slab, with the search for lower states, in the DFT code (64 atoms): 229 s on 16 vCPUs (AMD EPYC).", "PBEsol states of a free atom in the DFT code (1 atoms): 10 s on 8 vCPUs (AMD EPYC).", "PBEsol points that settle a minimum, and its search for lower states, in the DFT code, 2 runs (65 atoms): 194 to 973 s each on 16 vCPUs (AMD EPYC, Intel Xeon).", "PBEsol points that settle a saddle, and its search for lower states, in the DFT code (65 atoms): 345 s on 16 vCPUs (AMD EPYC).", "RPBE relaxation of a bulk metal in the DFT code (1 atoms): 6 s on 8 vCPUs (AMD EPYC).", "RPBE relaxation of a clean slab, 2 runs (64 atoms): 25 to 229 s each on 16 vCPUs (AMD EPYC).", "RPBE single point of a clean slab, with the search for lower states, in the DFT code (64 atoms): 277 s on 16 vCPUs (AMD EPYC).", "RPBE states of a free atom in the DFT code (1 atoms): 9 s on 8 vCPUs (AMD EPYC).", "RPBE points that settle a minimum, and its search for lower states, in the DFT code, 2 runs (65 atoms): 165 to 542 s each on 16 vCPUs (AMD EPYC, Intel Xeon).", "RPBE points that settle a saddle, and its search for lower states, in the DFT code (65 atoms): 838 s on 16 vCPUs (Intel Xeon)."]}